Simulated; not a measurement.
{"formula": "PbBr2", "space_group": "Pnma", "property": "the band gap in LAK, TASK, mTASK or HLE17, semilocal stand-ins for a hybrid", "method": {"name": "a meta-GGA made for gaps, starting from the crystal as relaxed in r²SCAN+rVV10", "program": "VASP 6.6.1", "settings": {"functional": "mTASK"}, "run_in": "mTASK", "in_general": "Each meta-GGA is self-consistent on the ground state's structure and magnetic order, without spin–orbit coupling. In our tests against measured gaps, mean errors for s–p semiconductors and wide-gap insulators were: TASK +0.1 and −0.5 eV, mTASK +0.4 and +0.5, LAK −0.2 and −2.4, HLE17 −0.3 and −1.7, and r²SCAN −0.6 and −2.5. All were low for oxides with empty d shells, and TASK averaged −0.7 in oxides and fluorides. VASP gives the levels, and our own scripts find the band edges. Any check in GPAW calls Libxc through a wrapper of our own for LAK and HLE17, and makes some of its PAW files afresh.", "caveats": ["With Tl, Pb or Bi, mTASK's gaps lay 1.0 eV over the measured ones on average in our six tests, partly for want of spin–orbit coupling."]}, "notes": ["With Tl, Pb or Bi, mTASK's gaps lay 1.0 eV over the measured ones on average in our six tests, partly for want of spin–orbit coupling."], "structure": {"cell": {"a": 8.004, "b": 4.725, "c": 9.581}, "sites": [["Pb", "4c", 0.2344, 0.25, 0.0895], ["Br", "4c", 0.0172, 0.25, 0.8384], ["Br", "4c", 0.1419, 0.25, 0.4206]], "relaxed_in": "r²SCAN+rVV10", "starting_structure": "a measured one from the Crystallography Open Database"}, "values": {"band_gap_in_mTASK_in_eV": 5.11, "excess_of_the_least_direct_gap_over_the_band_gap_in_mTASK_in_eV": 0.12}, "notes_on_the_results": {"notes": ["Band gap in mTASK, by VASP, on the structure that r²SCAN+rVV10 gave: 5.11 eV, indirect, from a point near k = (0.4, 0.44, 0.04) to a point near k = (0.33, 0, 0.4). The least direct gap is 5.23 eV, at a point near k = (0.34, 0, 0.36). Here k is in the reciprocal axes of the conventional cell.", "Band gap in r²SCAN+rVV10 itself, by our DFT code in the ground state: 3.54 eV, indirect, from a point near k = (0.39, 0.45, 0.03) to a point near k = (0.37, 0, 0.41)."]}, "run_times": {"this_calculation": ["VASP, mTASK ground state and band-edge search (12 atoms, 45 k-points): 8.1 min on 16 vCPUs (Intel Xeon)."]}}